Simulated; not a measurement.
{"formula": "CeMn2Ge2", "space_group": "I4/mmm", "property": "magnetic ground state among collinear orders", "method": {"name": "r²SCAN", "program": "dft", "known_error": "On compounds of Ce, Yb and the actinides in our tests, it told rightly whether a magnet has a net moment or is an antiferromagnet in 29 of 41, and gave moments to 30 of 43 that have no magnetic order."}, "notes": ["The moments are spins alone, and a site's is that within a sphere whose radius is about 0.4 of its atom's shortest bond.", "r²SCAN leaves the 4f electron of trivalent Ce at the Fermi level, which can make an insulator a metal. A partly filled 4f shell has several states in r²SCAN, and a calculation can end in one that is up to 0.1 eV per atom above the lowest.", "r²SCAN can give a metal moments that are too large, or that the real one lacks, and can choose the wrong order.", "r²SCAN's large moments on Mn made several metals' volumes over 5% too large in our tests.", "The moment on Ce is the spin alone, without the orbital moment, which opposes the spin and is usually larger."], "caution": "Some of these results are doubtful; see the notes after them.", "structure": {"cell": {"a": 4.132, "c": 11.138}, "sites": [["Ce", "2a", 0, 0, 0], ["Mn", "4d", 0, 0.5, 0.25], ["Ge", "4e", 0, 0, 0.3821]], "relaxed_in": "r²SCAN", "starting_structure": "a calculated one from the Materials Project"}, "values": {"magnetic_order": "antiferromagnetic", "kind_of_order_is_decided_in_this_method": true, "net_moment_μB_per_formula_unit": 0.0, "site_moments_μB": {"Ce": [0.96, -0.96], "Mn": [3.65, -3.65]}, "list_of_orders": [{"order": "the ground state's order (spins opposed in all of the Mn–Mn pairs at 2.97 Å, none at 5.48 Å and half of the Ce–Mn pairs at 3.45 Å)", "energy_meV_per_magnetic_atom": -73}, {"order": "spins opposed in half of the Mn–Mn pairs at 2.97 Å, half at 5.48 Å and 3/4 of the Ce–Mn pairs at 3.45 Å", "energy_meV_per_magnetic_atom": -63}, {"order": "spins opposed in half of the Mn–Mn pairs at 2.97 Å, half at 5.48 Å and 1/4 of the Ce–Mn pairs at 3.45 Å", "energy_meV_per_magnetic_atom": -50}, {"order": "Ce opposed to Mn (spins opposed in none of the Mn–Mn pairs at 2.97 Å, none at 5.48 Å and all of the Ce–Mn pairs at 3.45 Å)", "energy_meV_per_magnetic_atom": 0}]}, "measured": ["The measured magnetic order of its Mn atoms is ferromagnetic, in a conical, incommensurate structure, at 4 K, by neutron diffraction, on a powder (Md Din et al., Scientific Reports, 2015).", "The measured ordered moment of its Mn atoms is 3.17 μB, the total moment in a conical structure, at 4 K, by neutron diffraction, on a powder (Md Din et al., Scientific Reports, 2015).", "A real order can be non-collinear, or repeat over a longer distance than any of the few arrangements that are calculated.", "An ordered moment that is measured by neutrons includes the orbital part, and in an antiferromagnet is lowered by zero-point fluctuations of the spins, while a calculated one is the spin within a sphere.", "Measured: saturation moment per atom 0.62 μB (ThCr2Si2 type, powder, 4.2 K, at 20 kOe, Faraday method)."], "ground_state": {"method": "r²SCAN", "program": "dft", "energy_above_hull_meV_per_atom": 0}, "notes_on_the_results": {"notes": ["By their coarse meshes of k-points, the list's energies can be several meV off.", "Mn spins are opposed in all of the Mn–Mn pairs at 2.92 Å and in none at 4.13 Å. Ce spins are parallel out to 5.84 Å, and opposed in all of the Ce–Ce pairs at 6.29 Å and in none at 8.26 Å. The spins form alternating (100) layers, 2.1 Å apart.", "This is the lowest state found from nine collinear starts. The list's distances and energies, per Ce or Mn atom, are from rougher runs with fewer k-points, on the structure to which parallel spins first relaxed. With the two compared states relaxed and with the full k-points, this state lies 71 meV per Ce or Mn atom below the state that parallel spins led to. Some spins of a parallel start turned over by themselves, so there is no relaxed parallel state to compare with. The list leaves out further states, from −37 up.", "The state that parallel spins led to gains 15.5 meV per Ce or Mn atom by a distortion that changes the crystal's symmetry, to which an opposed order led, and the comparison allows for that. Much of that gain may come from another filling of the f orbitals, and not from the atoms' moves.", "In its magnetic order, a distortion strains the crystal by up to 0.5% and shifts atoms by up to 0.02 Å, which is averaged out in the structure that is given."]}}